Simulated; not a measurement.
{"formula": "SrCuGa", "space_group": "P2_13", "property": "Bader charges", "method": {"name": "r²SCAN, with Bader's analysis of the density", "program": "our DFT code", "known_error": "In our tests on over 100 crystals, our DFT code's and VASP's mean charges of an element differed by 0.01 e in the median, and by about 0.3 e at most, in perchlorates, where our DFT code's match a calculation with all the electrons."}, "notes": ["A Bader charge is not an oxidation state: in a salt it's usually smaller, and in an alloy it also counts how the atoms share the space.", "Our own script averages the atoms' charges, and gives any maximum of the density on a bond between two like atoms of a non-metal or metalloid to those atoms.", "Electrons between the atoms, as in an electride, count as an atom's unless the density has a maximum there."], "values": {"mean_charges_e": {"Sr": 1.34, "Cu": -0.79, "Ga": -0.55}, "mean_basin_volumes_Å3": {"Sr": 21.3, "Cu": 23.2, "Ga": 26.3}}, "structure": {"cell": {"a": 6.565}, "sites": [["Sr", "4a", 0.1104, 0.1104, 0.1104], ["Cu", "4a", 0.8358, 0.8358, 0.8358], ["Ga", "4a", 0.4101, 0.4101, 0.4101]], "relaxed_in": "r²SCAN", "starting_structure": "a calculated one from the Alexandria database"}, "ground_state": {"method": "r²SCAN", "program": "our DFT code", "energy_above_hull_meV_per_atom": 18, "magnetic_order": "none"}, "run_times": {"this_property": ["Our DFT code, r²SCAN single point with Bader charges (12 atoms, 432 k-points): 43 s on 4 vCPUs (AMD EPYC)."]}}